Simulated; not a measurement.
{"formula": "C10H8N6", "space_group": "P2_1", "property": "Bader charges", "method": {"name": "r²SCAN+rVV10, with Bader's analysis of the density", "program": "our DFT code", "known_error": "In our tests on over 100 crystals, our DFT code's and VASP's mean charges of an element differed by 0.01 e in the median, and by about 0.3 e at most, in perchlorates, where our DFT code's match a calculation with all the electrons."}, "notes": ["Sites are numbered by element in the order of the structure's list, and are given only where an element's atoms differ by 0.05 e or more.", "A Bader charge is not an oxidation state: in a salt it's usually smaller, and in an alloy it also counts how the atoms share the space.", "Our own script averages the atoms' charges, and gives any maximum of the density on a bond between two like atoms of a non-metal or metalloid to those atoms.", "The remaining notes are on the crystal's structure and ground state.", "In a crystal of molecules, the gap in r²SCAN+rVV10 was typically 35 to 45% narrower than by G₀W₀ in our tests."], "values": {"mean_charges_e": {"C": 0.31, "H": 0.17, "N": -0.75}, "charges_of_unlike_sites_e": {"C1": 1.03, "C2": 0.02, "C3": -0.01, "C4": -0.02, "C5": 0.0, "C6": -0.01, "C7": 0.33, "C8": 1.05, "C9": 0.43, "C10": 0.32, "H1": 0.08, "H2": 0.08, "H3": 0.13, "H4": 0.15, "H5": 0.56, "H6": 0.09, "H7": 0.15, "H8": 0.1, "N1": -0.72, "N2": -0.1, "N3": -0.89, "N4": -0.11, "N5": -1.38, "N6": -1.3}, "mean_basin_volumes_Å3": {"C": 9.7, "H": 5.4, "N": 13.4}}, "structure": {"cell": {"a": 3.586, "b": 16.303, "c": 7.693, "beta": 96.97}, "sites": [["C", "2a", 0.0444, 0, 0.4845], ["C", "2a", 0.0848, 0.5551, 0.6582], ["C", "2a", 0.0923, 0.5307, 0.8327], ["C", "2a", 0.205, 0.634, 0.6204], ["C", "2a", 0.2132, 0.5844, 0.9669], ["C", "2a", 0.3239, 0.6884, 0.7537], ["C", "2a", 0.3249, 0.6633, 0.9267], ["C", "2a", 0.3621, 0.8001, 0.0704], ["C", "2a", 0.3459, 0.2674, 0.6777], ["C", "2a", 0.3742, 0.1969, 0.7738], ["H", "2a", 0.0039, 0.4696, 0.8656], ["H", "2a", 0.2093, 0.6523, 0.4853], ["H", "2a", 0.2138, 0.5654, 0.1019], ["H", "2a", 0.2127, 0.8332, 0.9617], ["H", "2a", 0.3027, 0.8971, 0.3593], ["H", "2a", 0.217, 0.2766, 0.5448], ["H", "2a", 0.2763, 0.1351, 0.7463], ["H", "2a", 0.4167, 0.7495, 0.7237], ["N", "2a", 0.0145, 0.0117, 0.6534], ["N", "2a", 0.1654, 0.9449, 0.7376], ["N", "2a", 0.2114, 0.9273, 0.4687], ["N", "2a", 0.2854, 0.8938, 0.6283], ["N", "2a", 0.4401, 0.7184, 0.0651], ["N", "2a", 0.4876, 0.8312, 0.2246]], "relaxed_in": "r²SCAN+rVV10", "starting_structure": "a measured one from the Crystallography Open Database"}, "ground_state": {"method": "r²SCAN+rVV10", "program": "our DFT code", "energy_above_hull_meV_per_atom": 249, "magnetic_order": "none"}, "notes_on_the_results": {"notes": ["The remaining notes are on the crystal's structure and ground state.", "Its volume ends 6% smaller than in the measured structure from which it began. The calculation leaves out thermal and zero-point expansion."]}, "run_times": {"this_property": ["Our DFT code, r²SCAN+rVV10 single point with Bader charges (48 atoms, 108 k-points): 22 s on 16 vCPUs (AMD EPYC)."]}}